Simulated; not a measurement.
{"formula": "PtCu2Au", "space_group": "P4/mmm", "property": "optical response and colour of a metal", "method": {"name": "r²SCAN", "program": "dft", "known_error": "In our tests on 21 metals, its reflectance near 633 nm missed the measured one by 4 percentage points in the median, but by 19 to 28 in copper, TiN and AuAl₂, and in an earlier test by 38 in VN."}, "notes": ["The spectrum is that of independent particles, without local fields or spin–orbit coupling. The free electrons' damping isn't calculated, but taken as 0.1 eV. The transitions between bands are smeared by 0.1 eV, and their lifetimes, which would smooth peaks and dips, are left out.", "A reflectance is a flat surface's at normal incidence, and the colour is that of its mirror reflection in daylight. They and ε are means over polarisations. The film is free-standing and has that mean ε, and the sunlight is AM1.5G. The sphere is far smaller than the wavelength, and a value for a range is a mean over photon energy.", "r²SCAN puts the filled d bands of Cu and Au too high, so any transitions from them begin too low, in a true metal by some tenths of an eV.", "The lowest plasmon is taken as the first energy at which ε₁ rises through zero with an ε₂ under 2, or under 5 if that zero is sharp."], "values": {"unscreened_plasma_energy_of_free_electrons_eV": 6.5, "least_unscreened_plasma_energy_over_polarisations_eV": 6.33, "polarisation_of_plasmon_and_onset": "none, as they are those of the mean ε", "lowest_plasmon_eV": null, "interband_onset_eV": null, "reflectance_percent": {"450 nm": 55, "550 nm": 61, "633 nm": 66, "650 nm": 66}, "permittivity_at_633_nm": {"ε1": -11, "ε2": 19}, "interband_ε2": {"0.5 eV": 37, "0.75 eV": 21, "1 eV": 22, "1.25 eV": 23, "1.5 eV": 27, "2 eV": 18, "3 eV": 10, "5 eV": 5.9}, "plasmonic_quality_−ε1/ε2_at_633_nm": 0.56, "colour_CIELAB": {"L*": 83, "a*": 1, "b*": 6, "C*": 6}, "sunlight_absorbed_by_an_opaque_piece_percent": 34, "daylight_through_a_10_nm_film_percent": 26, "width_of_hyperbolic_range_eV": 0.0, "absorption_of_a_small_sphere_in_water_um2_per_um3": {"400 to 700 nm": 19, "700 to 1350 nm": 4.7}, "mean_interband_ε2_from_800_to_2500_nm": 24}, "structure": {"cell": {"a": 3.983, "c": 3.513}, "sites": [["Pt", "1a", 0, 0, 0], ["Cu", "2e", 0, 0.5, 0.5], ["Au", "1c", 0.5, 0.5, 0]], "relaxed_in": "r²SCAN", "starting_structure": "a calculated one from the Open Quantum Materials Database"}, "ground_state": {"method": "r²SCAN", "program": "dft", "energy_above_hull_meV_per_atom": 5, "magnetic_order": "none"}, "notes_on_the_results": {"notes": ["The free electrons' plasma energy is 6.50 eV (6.3 across c and 6.8 along c). The mean ε₁ first rises through zero at 6.24 eV, but with an ε₂ of 4.5 that is too damped to count as a plasmon. With such a loss a zero counts only if its width is under a fifth of its energy, and this one's width is more than that energy. The mean ε has no plasmon up to 24 eV.", "Up to 8 eV, the mean ε₂ of the transitions between bands has a local peak of 28 at 1.6 eV. It is already over 1 at 0.3 eV, the lowest energy that is looked at, so no onset is given.", "At 633 nm, depending on the polarisation, it reflects 67% across c and 63% along c, a contrast of 4 points.", "The absorption of a small sphere of it in water has no strong, clear peak between 0.5 and 5 eV, but rises to 75 μm² per μm³ by 5 eV. The sphere's plasmon needs ε₁ near −3.5 and a small ε₂.", "From 5.45 eV to 7.11 eV, ε₁ is negative for one polarisation and positive for another. But to count as hyperbolic it has to be larger in size than ε₂ in both, and no such range is 0.05 eV wide. Within that stretch it comes nearest at 5.96 eV, where ε is −0.51 + 4.8i across c and 0.47 + 4.4i along c.", "The remaining notes are on the crystal's structure and ground state.", "The crystal lies 5 meV per atom above another structure of this formula, one from Alexandria in space group Cmmm."]}, "run_times": {"this_property": ["r²SCAN single point with independent-particle optics (4 atoms, 1,024 k-points, 63 bands, k·p interpolation between the k-points): 91 s on 4 vCPUs (Intel Xeon)."]}}